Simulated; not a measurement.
{"material": "amorphous InGaZnO₄", "defect": "H in place of O", "method": "These results are calculated by density functional theory, in the hybrid HSE06 unless a key names another functional. The film is modelled by 6 periodic cells, with no surface, which were chosen from 8 for a low energy and a wide gap. First the learned potential PET-MAD-S 1.6 quenched them from the melt at about 60 K/ps, with springs to keep hot anions from pairing. r²SCAN then aged each by keeping whichever of over 100 local disturbances lowered it, and r²SCAN+rVV10 relaxed it to zero stress. Plain r²SCAN then relaxed its atoms once more. Each site is a random O atom of a cell. The film only relaxes about the defect, and isn't melted or annealed with it, so an impurity that was there during growth may be bonded otherwise. Our plane-wave PAW DFT code relaxed each charge at fixed volume and spin, first in r²SCAN (500 eV) from distorted starts and from the neighbouring charges' structures, and then in HSE06 (450 eV) from the best of those, at the k-point (¼, ¼, ¼), with Γ too for the band edges. Spin–orbit coupling and zero-point motion are left out. Charged cells have Kumagai and Oba's correction, and vertical levels that of Gake et al., both in our own code, with the film's dielectric constants from perturbation theory in r²SCAN, at Γ in one to three of its cells.", "known_error": "In our tests, mostly on vacancies, H and main-group guests in oxides and nitrides, a site's thermodynamic level in HSE06 moved by 0.05 eV in VASP at the same structures (root mean square), by 0.2 in a cell four times as large, and by 0.2 with 60% more starts, which moved a mean of six sites by 0.1. Most hardly moved, and a few by 1 eV or more. Those starts moved HSE06's vertical levels by 0.4 eV, and formation energies in both HSE06 and r²SCAN by 0.2, apart from two sites in Si₃N₄. Where we compared them, HSE06's gaps of such cells lay from about 1.5 eV under measured ones (SiO₂ and AlN) to about 1 over (Nb₂O₅), so whether a level near an edge is in a real film's gap isn't settled.", "check_against_measurements": "In HSE06, eleven vertical levels in amorphous oxides were 0.9 eV from measured absorption, photoemission and detrapping energies (root mean square), which misses our bar of 0.6, though an absorption also has the attraction that these leave out. The error in a change was 1.2 eV, against 2.1 for predicting none. HSE06's thermodynamic levels in two silicate glasses failed against redox potentials in melts: under 80% of pairs were in order, and changes were worse than predicting none. A melt compensates each charge and these cells don't, and the errors follow the defect's charge, by about 1 eV for each unit.", "definitions": "A level is the Fermi level at which two relaxed charges are equal in energy, whatever barrier lies between them. A vertical level keeps the atoms of its first charge, and has no attraction between electron and hole. Each method's edges are its own highest filled and lowest empty levels of the same cell with nothing added. They can be tail states, and they and the film's own traps can lie on the miscoordinated atoms that a fast quench leaves. U is the level at which a charge gains an electron less that at which it loses one. It is given only at sites where every carrier is on or beside the defect, so its mean needn't be the difference of the mean levels. A carrier counts as spread if under about half of it lies in a sphere of 15 atoms' volume. So small a cell can't hold a shallow, hydrogen-like state. A state with no unpaired electron is spin-restricted. Each method has its own state of each charge, which is the lowest that it found, except that one with a spread carrier has to be 0.7 eV lower to count, and one with a carrier trapped elsewhere 0.5 eV. Charges that weren't tried can be lower, as the film itself can trap further carriers. A bond is any contact within 0.45 Å of the covalent radii's sum that no third atom bridges at over 80°. Formation energies have the Fermi level at the method's own valence edge, and exchange atoms with H₂ molecules and O₂ molecules. They leave out what the glass itself gained, where undoing the defect shows a gain. An atom's spin or share is that in its Voronoi cell.", "charges_tried": ["+1", "0", "−1"], "site": "6 of 6", "place_angstrom": [5.79, 7.75, 3.66], "bonds_of_the_O_that_was_there_in_r2scan": "Ga at 1.84, Ga at 1.88, Zn at 2.20, In at 2.51 Å", "the_host_cells_atoms_by_number_of_bonds_in_r2scan": {"Ga": {"4": 10, "5": 4, "6": 1}, "In": {"5": 8, "6": 7}, "O": {"3": 29, "4": 31}, "Zn": {"3": 1, "4": 10, "5": 4}}, "structure_before_relaxing_made_from_the_r2scan_host": {"lattice_angstrom": [[10.852, 0.009, 0.116], [0.005, 11.096, 0.023], [0.115, 0.02, 10.898]], "positions_angstrom": {"Ga1": [1.98, 8.16, 0.97], "Ga2": [5.51, 4.21, 3.62], "Ga3": [10.78, 1.68, 2.45], "Ga4": [3.16, 4.22, 8.77], "Ga5": [2.85, 0.72, 4.8], "Ga6": [7.01, 8.14, 6.9], "Ga7": [9.15, 3.21, 10.74], "Ga8": [-0.01, 5.17, 2.72], "Ga9": [3.76, 7.09, 9.47], "Ga10": [5.55, 5.18, 7.57], "Ga11": [4.86, 7.73, 2.02], "Ga12": [4.9, 6.99, 5.09], "Ga13": [1.64, 10.48, 9.37], "Ga14": [3.97, 1.52, 7.95], "Ga15": [0.06, 2.41, 5.04], "In16": [0.74, 5.44, 10.12], "In17": [9.33, 0.13, 10.84], "In18": [3.83, 9.48, 6.91], "In19": [6.89, 8.58, 10.39], "In20": [1.81, 6.89, 6.87], "In21": [9.7, 8.4, 8.48], "In22": [9.42, 7.43, 0.89], "In23": [0.25, 2.29, 8.01], "In24": [10.63, 9.72, 3.07], "In25": [7.03, 9.74, 2.78], "In26": [8.84, 0.07, 5.67], "In27": [7.78, 1.88, 2.81], "In28": [2.65, 11.22, 1.82], "In29": [6.36, 1.34, 10.68], "In30": [6.59, 5.05, 0.94], "O31": [7.24, 0.03, 4.24], "O32": [2.4, 2.44, 8.46], "O33": [6.36, 2.83, 1.26], "O34": [9.89, 6.07, 4.13], "O35": [5.69, 9.21, 1.35], "O36": [6.45, 10.56, 9.72], "O37": [4.61, 5.48, 9.2], "O38": [4.25, 0.77, 0.54], "O39": [7.52, 0.29, 1.38], "O40": [4.84, 8.38, 10.06], "O41": [3.23, 7.75, 5.34], "O42": [2.32, 6.85, 10.66], "O43": [8.4, 1.73, 9.76], "O44": [2.53, 4.11, 10.57], "O45": [-0.14, 0.96, 6.41], "O46": [4.26, 1.05, 6.19], "O47": [8.71, 8.5, 2.8], "O48": [10.74, 3.49, 9.83], "O49": [7.59, 7.55, 8.59], "O50": [2.96, 8.03, 8.11], "O51": [9.97, 6.67, 9.68], "O52": [7.92, 4.44, 10.33], "O53": [2.38, 10.36, 5.8], "O54": [7.41, 1.24, 6.77], "O55": [4.79, 6.08, 1.21], "O56": [9.07, 9.21, 10.45], "O57": [1.63, 5.49, 5.31], "O58": [1.62, 2.02, 1.53], "O59": [10.26, 9.62, 5.09], "O60": [10.41, 0.04, 1.59], "O61": [4.02, 0.57, 3.37], "O62": [1.85, 5.41, 2.53], "O63": [0.33, 8.14, 1.71], "O64": [2.05, 2.44, 4.96], "O65": [2.31, 9.88, 11.06], "O66": [9.35, 2.55, 1.52], "O67": [4.03, 3.65, 2.54], "O68": [5.84, 9.59, 6.77], "O69": [3.09, 8.12, 2.42], "O70": [3.36, 10.88, 8.65], "O71": [6.24, 2.58, 4.07], "O72": [5.53, 6.85, 6.8], "O73": [7.85, 7.39, 5.49], "O74": [10.42, 3.55, 6.54], "O75": [10.58, 7.14, 6.85], "O76": [4.19, 3.95, 7.16], "O77": [1.3, 11.23, 3.43], "O78": [8.48, 9.68, 7.24], "O79": [10.24, 5.44, 1.14], "O80": [9.61, 1.44, 4.08], "O81": [7.25, 4.56, 7.67], "O82": [7.41, 6.98, 0.69], "O83": [0.5, 0.83, 9.68], "O84": [4.46, 5.23, 4.71], "O85": [0.61, 9.52, 8.22], "O86": [7.01, 5.08, 3.0], "O87": [1.76, 5.32, 8.25], "O88": [5.48, 2.07, 8.86], "O89": [0.21, 3.41, 3.37], "Zn90": [6.93, 10.81, 7.91], "Zn91": [4.45, 10.25, 10.31], "Zn92": [3.23, 5.01, 1.14], "Zn93": [7.74, 6.73, 3.68], "Zn94": [10.51, 5.32, 5.87], "Zn95": [1.59, 2.38, 10.54], "Zn96": [7.19, 2.69, 8.01], "Zn97": [9.67, 7.8, 5.23], "Zn98": [2.2, 3.36, 3.05], "Zn99": [2.99, 4.13, 5.66], "Zn100": [5.96, 1.13, 5.34], "Zn101": [0.63, 10.22, 6.4], "Zn102": [4.82, 1.91, 2.2], "Zn103": [8.26, 5.74, 8.96], "Zn104": [2.43, 6.71, 3.83], "H105": [5.79, 7.75, 3.66]}}, "gap_in_hse06_ev": 2.77, "gap_in_r2scan_ev": 1.54, "levels": [{"charges": "+1/0", "above_valence_edge_in_hse06_ev": null, "below_conduction_edge_in_hse06_ev": null, "notes_on_hse06": ["Here there is no value, as a carrier is spread over the cell at charge 0."]}, {"charges": "0/−1", "above_valence_edge_in_hse06_ev": null, "below_conduction_edge_in_hse06_ev": null, "notes_on_hse06": ["Here there is no value, as a carrier is spread over the cell at charge 0."]}, {"charges": "+1/−1", "above_valence_edge_in_hse06_ev": 3.53, "below_conduction_edge_in_hse06_ev": -0.76, "above_valence_edge_in_r2scan_ev": 2.5, "notes_on_hse06": ["Here it lies above the conduction edge, so charge −1 is at best metastable."]}], "vertical_levels": [{"from_charge": "−1", "to_charge": "0", "above_valence_edge_in_hse06_ev": 1.46, "below_conduction_edge_in_hse06_ev": 1.31}], "states_in_hse06": [{"charge": "+1", "unpaired_electrons": 0, "lowest_of_the_charges_tried_at_fermi_levels": "throughout the gap", "formation_energy_in_hse06_ev": 0.44, "formation_energy_in_r2scan_ev": 1.6, "correction_included_in_hse06_ev": 0.09, "bonds_of_the_added_H": "Ga at 1.56 Å", "unpaired_electrons_tried_in_either_method": [0], "starts": {"HSE06": 1, "r²SCAN": 6}, "largest_force_ev_per_angstrom": 0.045, "relaxed_positions_of_atoms_that_moved_over_0.15_angstrom": {"Ga1": [1.89, 8.28, 0.82], "Ga11": [4.67, 7.9, 1.44], "In25": [7.32, 9.83, 2.75], "In28": [2.78, 11.0, 1.87], "O35": [6.05, 9.02, 1.48], "O40": [4.74, 8.33, 10.4], "O41": [3.1, 7.65, 5.32], "O47": [8.75, 8.34, 2.75], "O57": [1.61, 5.36, 5.5], "O58": [1.66, 1.88, 1.5], "O60": [10.28, -0.05, 1.66], "O65": [2.2, 9.96, 10.9], "O69": [3.16, 8.7, 2.1], "O73": [7.75, 7.56, 5.31], "O82": [7.45, 6.85, 0.35], "Zn91": [4.37, 10.3, 10.17], "Zn93": [7.97, 6.57, 3.68], "Zn98": [2.22, 3.2, 3.0], "Zn103": [8.2, 5.8, 9.13], "Zn104": [2.4, 6.42, 4.04], "H105": [5.49, 7.7, 3.88]}}, {"charge": "0", "unpaired_electrons": 1, "carriers": "some spread over the cell", "bonds_of_the_added_H": "Ga at 1.55 Å", "atoms_with_most_spin": [{"atom": "In23", "spin": 0.03, "from_the_added_atom_angstrom": 8.6, "bonds": "O at 2.11, O at 2.12, O at 2.12, O at 2.20, O at 2.23 Å"}], "unpaired_electrons_tried_in_either_method": [1], "starts": {"HSE06": 2, "r²SCAN": 11}, "largest_force_ev_per_angstrom": 0.032, "relaxed_positions_of_atoms_that_moved_over_0.15_angstrom": {"Ga1": [1.88, 8.28, 0.82], "Ga11": [4.66, 7.91, 1.44], "In25": [7.32, 9.83, 2.75], "In28": [2.77, 11.01, 1.88], "O35": [6.02, 9.04, 1.48], "O40": [4.73, 8.33, 10.4], "O47": [8.73, 8.33, 2.75], "O55": [4.75, 6.1, 1.36], "O57": [1.6, 5.38, 5.51], "O60": [10.3, -0.05, 1.66], "O65": [2.21, 9.96, 10.89], "O69": [3.14, 8.7, 2.11], "O73": [7.76, 7.53, 5.33], "O82": [7.44, 6.86, 0.37], "O87": [1.83, 5.42, 8.36], "Zn91": [4.36, 10.3, 10.17], "Zn93": [7.97, 6.59, 3.67], "Zn98": [2.21, 3.21, 3.01], "Zn103": [8.2, 5.8, 9.12], "Zn104": [2.39, 6.44, 4.04], "H105": [5.51, 7.72, 3.91]}}, {"charge": "−1", "unpaired_electrons": 0, "carriers": "on or beside the defect", "formation_energy_in_hse06_ev": 7.51, "formation_energy_in_r2scan_ev": 6.61, "correction_included_in_hse06_ev": 0.12, "bonds_of_the_added_H": "Ga at 1.64 Å", "shortest_new_or_shortened_unbridged_contacts_between_the_films_cations": ["Ga12–Zn104 at 2.41 Å"], "other_minima": [{"uncorrected_energy_over_this_in_hse06_ev": -0.3, "unpaired_electrons": 0, "carriers": "some spread over the cell"}, {"uncorrected_energy_over_this_in_hse06_ev": 0.15, "unpaired_electrons": 2, "carriers": "some away from the defect"}], "unpaired_electrons_tried_in_either_method": [0, 2], "starts": {"HSE06": 3, "r²SCAN": 13}, "largest_force_ev_per_angstrom": 0.035, "relaxed_positions_of_atoms_that_moved_over_0.15_angstrom": {"Ga1": [1.85, 8.36, 0.71], "Ga3": [10.88, 1.51, 2.51], "Ga6": [6.85, 8.06, 6.73], "Ga9": [3.68, 7.17, 9.31], "Ga10": [5.4, 5.21, 7.22], "Ga11": [4.65, 7.92, 1.35], "Ga12": [4.59, 6.89, 4.79], "Ga13": [1.56, 10.55, 9.17], "Ga14": [3.98, 1.77, 7.92], "In17": [9.45, 0.1, 10.96], "In18": [3.96, 9.8, 6.94], "In20": [1.62, 7.07, 6.85], "In24": [11.07, 9.49, 3.26], "In25": [7.38, 9.7, 2.78], "In26": [8.86, 0.23, 5.73], "In28": [2.82, 11.06, 1.85], "O32": [2.33, 2.49, 8.6], "O34": [9.77, 5.78, 4.18], "O35": [6.04, 9.02, 1.44], "O36": [6.29, 10.54, 9.65], "O37": [4.55, 5.61, 8.96], "O40": [4.68, 8.37, 10.3], "O41": [0.94, 8.0, 4.51], "O42": [2.29, 6.96, 10.55], "O45": [0.04, 0.97, 6.39], "O47": [8.65, 8.12, 2.71], "O49": [7.51, 7.68, 8.44], "O50": [3.12, 8.09, 7.82], "O52": [7.87, 4.3, 10.28], "O53": [2.47, 10.22, 5.67], "O57": [1.67, 5.45, 5.52], "O58": [1.7, 1.87, 1.48], "O59": [10.04, 9.81, 5.02], "O60": [10.35, -0.15, 1.83], "O63": [0.27, 8.2, 1.49], "O65": [2.23, 10.05, 10.83], "O66": [9.45, 2.4, 1.48], "O68": [5.95, 9.68, 6.74], "O69": [3.13, 8.77, 1.99], "O70": [3.31, 11.03, 8.57], "O72": [5.35, 6.97, 6.56], "O73": [7.94, 7.62, 5.38], "O75": [10.4, 7.05, 6.96], "O76": [4.09, 3.74, 7.3], "O78": [8.71, 10.03, 7.44], "O81": [7.1, 4.71, 7.63], "O82": [7.39, 6.79, 0.19], "O84": [4.82, 4.93, 5.16], "O85": [0.7, 9.39, 8.05], "O87": [1.75, 5.51, 8.31], "O89": [0.32, 3.32, 3.32], "Zn91": [4.34, 10.37, 10.17], "Zn92": [3.16, 5.1, 1.24], "Zn93": [7.89, 6.55, 3.78], "Zn96": [7.05, 2.85, 7.95], "Zn97": [9.85, 7.81, 5.19], "Zn101": [0.64, 10.14, 6.2], "Zn103": [8.04, 5.86, 9.12], "Zn104": [2.31, 6.78, 4.01], "H105": [5.82, 7.47, 3.87]}}]}